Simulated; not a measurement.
{"formula": "CuAsO3", "space_group": "R-3", "property": "relaxed structure and formation energy", "method": {"name": "r²SCAN", "program": "dft", "known_error": "On oxides and halides in our tests, it missed measured formation enthalpies by 0.07 eV per atom and volumes by 1% on average. Its competing phases and elements may have used any of our builds. Put on one zero, their energies agreed within 0.13 meV per atom in nine of ten, but about one magnetic run in fifty ended in another state."}, "notes": ["A learned potential took the relaxation's first steps, and DFT finished it. No distortion of lower symmetry was looked for, except any that an order of spins or orbitals brings, so the crystal may be unstable against one.", "The hull is built from a list of measured and predicted phases of these elements, in the same method. Most of those were relaxed by a learned potential and then loosely by DFT, which in a few left the potential's cell as it was.", "In our tests the cohesive energies of 22 transition metals missed by 0.4 eV per atom on average, and a compound carries its elements' errors in proportion.", "The formation energy is relative to fcc Cu, black As (not its usual form) and O₂ molecules.", "r²SCAN binds monovalent Cu in oxides too weakly against divalent Cu and the metal, by about 0.1 eV for each Cu atom in our test against measurement. So it makes Cu₂O unstable against CuO and Cu, though the real one is stable.", "r²SCAN puts Cu's and Ag's filled d levels too high, so such a compound's gap is typically 0.8 to 1.5 eV too narrow, and can close."], "caution": "Some of these results are doubtful; see the notes after them.", "values": {"formation_energy_eV_per_atom": -0.955, "energy_above_hull_meV_per_atom": 141, "cohesive_energy_eV_per_atom": 4.01, "band_gap_eV": 0.0, "states_at_fermi_level_per_eV_per_atom": 0.09, "unenhanced_sommerfeld_coefficient_mJ_per_K2_per_mol_of_atoms": 0.21, "density_g_per_cm3": 5.89, "volume_Å3_per_atom": 10.52, "magnetic_order": "none", "dimensions_of_bonding": 3, "is_polar": false, "nearest_neighbours_Å": {"As–O": 1.86, "Cu–O": 2.01}, "neighbours": {"Cu": "6 O (3 at 2.01 and 3 at 2.64 Å) [3 more O at 3.16 Å]", "As": "6 O (3 at 1.86 and 3 at 1.88 Å) [AsO₆ octahedron, angles 80 to 97°]", "O": "2 As at 1.86 and 1.88 Å and 2 Cu at 2.01 and 2.64 Å"}, "shortest_distances_of_other_pairs_Å": {"Cu–Cu": 3.2}, "lowest_mixture_of_other_formulas": [{"formula": "Cu3(AsO4)2", "space_group": "P-1", "share_of_atoms": 0.65, "formation_energy_eV_per_atom": -1.077, "structure_is_from": "the Materials Project"}, {"formula": "CuAs2O4", "space_group": "P4_2/mbc", "share_of_atoms": 0.35, "formation_energy_eV_per_atom": -1.13, "structure_is_from": "the Materials Project"}], "energy_above_that_mixture_meV_per_atom": 141}, "structure": {"cell": {"a": 4.955, "c": 14.847}, "sites": [["Cu", "6c", 0, 0, 0.1187], ["As", "6c", 0, 0, 0.3359], ["O", "18f", 0.0039, 0.3807, 0.93]], "relaxed_in": "r²SCAN", "before_relaxation": {"source": "a calculated one from the Open Quantum Materials Database", "space_group": "R-3", "cell": {"a": 4.966, "c": 14.607}, "sites": [["Cu", "6c", 0, 0, 0.125], ["As", "6c", 0, 0, 0.3368], ["O", "18f", 0.0052, 0.3807, 0.9277]]}}, "notes_on_the_results": {"notes": ["The states at the Fermi level are averaged over about 0.1 eV. Its bands overlap so little that this average may be what gives it most of them, so they and the Sommerfeld coefficient are only rough.", "In a separate calculation of its elastic constants at 0 K, a strain lowered the structure's energy, so it came out mechanically unstable. These values are for it undistorted.", "Through its 6 O, Cu shares a face with 1 As, edges with 3 Cu, and corners with 9 As. Through its 6 O, As shares a face with 1 Cu, edges with 3 As, and corners with 9 Cu.", "The strongest bonds, judged by their lengths, form layers, but the longer bonds between those, of which the shortest is Cu–O at 2.64 Å, add up to enough for the network to count as three-dimensional.", "Learned potentials relaxed some other structures of this formula and put them higher, and DFT didn't calculate them, so one may still be lower.", "No lower state came from starting with parallel or opposed spins.", "It has no gap, as the valence and conduction bands overlap, by at least 0.07 eV."]}, "run_times": {"relaxation_and_ground_state": ["The learned potential PET-MAD, first guess at the structure, which DFT may not use (10 atoms): 16 s on 4 vCPUs (AMD EPYC).", "r²SCAN single point, 6 runs (10 atoms): from 7 s (196 k-points, light settings) to 17 s (196 k-points, spin-polarised, light settings) on 4 vCPUs (AMD EPYC), summing to 63 s.", "r²SCAN single point, 4 runs (20 atoms, spin-polarised, light settings): from 5 s (98 k-points) to 13 s (100 k-points) on 16 vCPUs (AMD EPYC), summing to 37 s.", "r²SCAN relaxation, 3 runs (10 atoms): from 9 s (432 k-points, 7 steps) to 10 s (800 k-points, 2 steps) on 16 vCPUs (AMD EPYC), summing to 28 s.", "r²SCAN single point with band energies, 2 runs (10 atoms, 448 k-points): 13 s (bands at 391 k-points) and 18 s (bands at 1,458 k-points) on 16 vCPUs (AMD EPYC).", "r²SCAN single point with band energies, 2 runs (10 atoms, 448 k-points): 12 s (bands at 7 k-points) and 14 s (bands at 29 k-points) on 4 vCPUs (AMD EPYC).", "Together these used 33 vCPU-minutes."]}}